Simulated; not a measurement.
{"material": "amorphous Si₀.₆Zr₀.₄O₂ on InAlAs₂", "family": "amorphous insulators on silicon, germanium and other cubic channels", "design": {"channel": "InAlAs2", "host": "Si", "guest": "Zr", "share": 0.4, "nitrogen": 0}, "what": "one periodic stack of amorphous Si₀.₆Zr₀.₄O₂ and InAlAs₂(001), with two interfaces", "formula": "Al24In24Zr20As40O112Si30", "method": "A stack is periodic, with two abrupt interfaces on InAlAs₂(001), and has no native oxide, interlayer, hydrogen or fixed charge. Both of the channel's faces end in Al and In. The insulator has just enough extra anions to take the electrons of the faces' cut bonds. The channel is an unstrained, ordered cell of eight atoms, and not a random alloy. The insulator was melted and quenched between the faces by the learned potential PET-MAD, with every mass set to 25 u, under restraints that keep the channel whole, its back bonds free of anions, the anions apart and the film unpolarised. Then r²SCAN relaxed it for up to about eight steps at one k-point, with the channel's inner planes held, and lined up the two sides by the potentials at their atoms. The insulator's edges are medians over 6 cells of the glass alone, which PET-MAD quenched and r²SCAN relaxed. They are from PBE0 with 1/ε∞ of exact exchange, in one snapshot of PET-MAD's zero-point and 300 K vibrations. The channel's edges are HSE06's at r²SCAN's lattice, with the valence edge raised as spin–orbit coupling raises r²SCAN's. The code is our DFT code, but for the channel's lattice and spin–orbit shift and the glass's ε∞, which are VASP's.", "check_against_measurements": {"summary": "This method failed its check, against internal photoemission from one group on 12 channels and photoemission from seven groups on silicon. Between channels, a change in the insulator's conduction edge over the channel's valence edge was 0.68 eV off (root mean square), where 0.5 was allowed and predicting no change gives 0.70. A change of insulator was 0.69 eV off for electrons, against 0.64, and 0.87 for holes, against 0.92. Without silica, both were about twice as far off as predicting no change. Against internal photoemission, the conduction edges of insulators other than silica lay 0.5 eV too low on silicon, on average, and 0.5 eV too high on germanium. Barriers for holes were 0.7 eV too high on average, and Al₂O₃'s and HfO₂'s on silicon 0.9 to 2.3 eV too high. Nine of the alloy channels weren't compared, SiGe among them. The channel's gap, which the barrier for electrons subtracts, is unchecked, as are the density, the permittivity and the bonds.", "properties": {}}, "caveats": ["The potential feels no long-range field, and it sets where the ions near the interface end up, and so the interface's dipole. Melting eight pairs again in r²SCAN moved their mean barriers by up to 0.7 eV, and the standard errors leave that out.", "A stack has a gap if r²SCAN gives it over 0.3 eV at its one k-point. The others are averaged in, and the mean is unsound if they are the majority.", "By our own rule, a cell is partly crystallised if its cations' strongest Bragg peak is over half a perfect crystal's. Glassy ones have 0.15 to 0.4 of it, and some lie between.", "The hybrid's gaps of these glasses can miss those of real films by about 2 eV either way. Silica's is 9.9 eV against a measured 8.9 (Afanas'ev and Stesmans, 2000)."], "this_stack": {"electron_barrier_ev": 2.8, "hole_barrier_ev": 3.588, "r2scan_gap_at_one_k_point_ev": 2.062}, "mean_of_all_stacks": {"electron_barrier_ev": 2.456, "hole_barrier_ev": 3.929, "percent_with_a_gap": 100.0}, "partly_crystallised": false, "strongest_bragg_peak_of_the_cations": 0.214, "mean_atom_of_the_channel_faces": {"bonds_to_insulator_anions": 2.125, "bonds_to_insulator_cations": 0.312, "bonds_along_the_face": 0.0, "share_with_under_four_bonds": 0.0}, "largest_force_left_ev_angstrom": 0.053, "quench_ps": 13.8, "structure_from_learned_potential": {"lattice_angstrom": [[11.771, 0.0, 0.0], [0.0, 11.771, 0.0], [0.0, 0.0, 33.437]], "sites_fractional": [["Al", 0.0422, 0.0018, 0.436], ["In", 0.2326, 0.2568, 0.4461], ["Al", 0.0257, 0.5289, 0.4522], ["In", 0.2612, 0.7501, 0.4282], ["Al", 0.518, 0.0484, 0.4396], ["In", 0.7552, 0.2493, 0.442], ["Al", 0.4713, 0.4642, 0.4443], ["In", 0.7488, 0.7515, 0.4282], ["As", 0.1032, 0.3812, 0.3998], ["As", 0.3834, 0.1487, 0.3976], ["As", 0.1262, 0.8768, 0.3887], ["As", 0.4074, 0.62, 0.3947], ["As", 0.6205, 0.3778, 0.3967], ["As", 0.8936, 0.1202, 0.3978], ["As", 0.604, 0.8888, 0.3971], ["As", 0.9073, 0.6314, 0.3953], ["Al", 0.9997, 0.2516, 0.3535], ["In", 0.2631, 0.0137, 0.3509], ["Al", 0.0031, 0.7524, 0.349], ["In", 0.2503, 0.499, 0.3547], ["Al", 0.5073, 0.2568, 0.3515], ["In", 0.7526, 0.0041, 0.353], ["Al", 0.5044, 0.7535, 0.3512], ["In", 0.7587, 0.5066, 0.3541], ["As", 0.1142, 0.125, 0.308], ["As", 0.3858, 0.375, 0.308], ["As", 0.1142, 0.625, 0.308], ["As", 0.3858, 0.875, 0.308], ["As", 0.6142, 0.125, 0.308], ["As", 0.8858, 0.375, 0.308], ["As", 0.6142, 0.625, 0.308], ["As", 0.8858, 0.875, 0.308], ["Al", 0.0, 0.0, 0.264], ["In", 0.25, 0.25, 0.264], ["Al", 0.0, 0.5, 0.264], ["In", 0.25, 0.75, 0.264], ["Al", 0.5, 0.0, 0.264], ["In", 0.75, 0.25, 0.264], ["Al", 0.5, 0.5, 0.264], ["In", 0.75, 0.75, 0.264], ["As", 0.1142, 0.375, 0.22], ["As", 0.3858, 0.125, 0.22], ["As", 0.1142, 0.875, 0.22], ["As", 0.3858, 0.625, 0.22], ["As", 0.6142, 0.375, 0.22], ["As", 0.8858, 0.125, 0.22], ["As", 0.6142, 0.875, 0.22], ["As", 0.8858, 0.625, 0.22], ["Al", 0.0, 0.25, 0.176], ["In", 0.25, 0.0, 0.176], ["Al", 0.0, 0.75, 0.176], ["In", 0.25, 0.5, 0.176], ["Al", 0.5, 0.25, 0.176], ["In", 0.75, 0.0, 0.176], ["Al", 0.5, 0.75, 0.176], ["In", 0.75, 0.5, 0.176], ["As", 0.1142, 0.125, 0.132], ["As", 0.3858, 0.375, 0.132], ["As", 0.1142, 0.625, 0.132], ["As", 0.3858, 0.875, 0.132], ["As", 0.6142, 0.125, 0.132], ["As", 0.8858, 0.375, 0.132], ["As", 0.6142, 0.625, 0.132], ["As", 0.8858, 0.875, 0.132], ["Al", 0.0043, 0.9942, 0.0899], ["In", 0.2497, 0.2512, 0.0853], ["Al", 0.9993, 0.5024, 0.0833], ["In", 0.2421, 0.7556, 0.0887], ["Al", 0.4974, 0.9977, 0.0886], ["In", 0.7421, 0.261, 0.0894], ["Al", 0.4933, 0.5064, 0.0873], ["In", 0.7564, 0.7439, 0.0902], ["As", 0.1166, 0.3724, 0.0342], ["As", 0.3819, 0.1138, 0.0435], ["As", 0.0963, 0.86, 0.0429], ["As", 0.3814, 0.6434, 0.0437], ["As", 0.6037, 0.3778, 0.0436], ["As", 0.8914, 0.1313, 0.0546], ["As", 0.6193, 0.8686, 0.0492], ["As", 0.8848, 0.6392, 0.04], ["Al", 0.0, 0.2102, 0.9998], ["In", 0.2301, 0.9901, 0.0027], ["Al", 0.9599, 0.7849, 0.9836], ["In", 0.2604, 0.5173, 0.996], ["Al", 0.5343, 0.2111, 0.0025], ["In", 0.7475, 0.0137, 0.0142], ["Al", 0.5124, 0.7644, 0.9989], ["In", 0.7312, 0.5171, 0.0038], ["O", 0.5309, 0.3786, 0.4803], ["O", 0.4103, 0.8604, 0.7124], ["O", 0.9094, 0.5276, 0.4881], ["O", 0.6238, 0.7961, 0.8705], ["O", 0.2954, 0.6726, 0.7233], ["O", 0.4195, 0.873, 0.5452], ["O", 0.4129, 0.6691, 0.8199], ["Si", 0.648, 0.1671, 0.5957], ["O", 0.9774, 0.3807, 0.8217], ["O", 0.1175, 0.4035, 0.885], ["O", 0.9409, 0.5353, 0.69], ["Si", 0.5298, 0.4192, 0.7541], ["O", 0.2442, 0.5481, 0.6462], ["O", 0.3259, 0.2399, 0.6503], ["O", 0.1687, 0.6995, 0.5932], ["O", 0.9688, 0.9246, 0.7068], ["O", 0.8078, 0.0367, 0.5135], ["O", 0.8896, 0.4185, 0.7508], ["Si", 0.6947, 0.8979, 0.6062], ["O", 0.1603, 0.4964, 0.7176], ["O", 0.793, 0.6815, 0.9081], ["Si", 0.5373, 0.7996, 0.5478], ["O", 0.1616, 0.1269, 0.5965], ["O", 0.2002, 0.5785, 0.9377], ["O", 0.4191, 0.0442, 0.6407], ["O", 0.427, 0.9236, 0.8916], ["O", 0.6355, 0.5044, 0.7607], ["Si", 0.8361, 0.7768, 0.7886], ["O", 0.5733, 0.6311, 0.9817], ["O", 0.6912, 0.4883, 0.684], ["Zr", 0.09, 0.8684, 0.7565], ["O", 0.932, 0.279, 0.8865], ["O", 0.8345, 0.7492, 0.4892], ["O", 0.4499, 0.4394, 0.7146], ["O", 0.759, 0.22, 0.6169], ["O", 0.3822, 0.1961, 0.5749], ["O", 0.9933, 0.0365, 0.5556], ["O", 0.4723, 0.8773, 0.9686], ["O", 0.738, 0.5942, 0.5352], ["Si", 0.1662, 0.6278, 0.7293], ["Si", 0.9214, 0.3173, 0.7836], ["Zr", 0.7785, 0.5412, 0.7312], ["Zr", 0.9759, 0.398, 0.538], ["O", 0.4882, 0.6674, 0.6794], ["O", 0.6263, 0.8668, 0.5187], ["O", 0.6657, 0.5827, 0.854], ["O", 0.8281, 0.4996, 0.9548], ["Si", 0.4014, 0.532, 0.825], ["O", 0.979, 0.6705, 0.948], ["Si", 0.5076, 0.5655, 0.9444], ["Zr", 0.798, 0.909, 0.7062], ["Si", 0.605, 0.4742, 0.8746], ["O", 0.7558, 0.8587, 0.7609], ["O", 0.3314, 0.8467, 0.4709], ["Si", 0.7154, 0.495, 0.5681], ["Si", 0.0394, 0.6589, 0.586], ["O", 0.187, 0.3079, 0.6955], ["O", 0.7534, 0.1609, 0.905], ["O", 0.2597, 0.01, 0.5201], ["O", 0.8821, 0.9242, 0.9794], ["O", 0.3794, 0.6455, 0.5929], ["O", 0.2113, 0.8466, 0.7976], ["O", 0.8051, 0.8712, 0.5794], ["O", 0.6553, 0.0278, 0.5886], ["O", 0.6356, 0.1061, 0.8138], ["O", 0.1019, 0.124, 0.4586], ["O", 0.465, 0.4817, 0.8654], ["Si", 0.9865, 0.9913, 0.9541], ["O", 0.98, 0.9514, 0.4798], ["O", 0.3949, 0.4632, 0.5474], ["O", 0.9284, 0.5123, 0.8863], ["O", 0.639, 0.1151, 0.4606], ["O", 0.8161, 0.2364, 0.7905], ["Zr", 0.8996, 0.8693, 0.53], ["Si", 0.9876, 0.3955, 0.8704], ["O", 0.4371, 0.4483, 0.7897], ["Zr", 0.27, 0.4507, 0.8994], ["O", 0.2815, 0.6203, 0.5178], ["O", 0.0768, 0.7125, 0.8681], ["O", 0.1345, 0.1013, 0.6791], ["O", 0.8324, 0.4204, 0.566], ["O", 0.5473, 0.2117, 0.624], ["O", 0.9922, 0.7471, 0.5528], ["O", 0.2822, 0.7486, 0.8803], ["O", 0.9458, 0.0635, 0.9162], ["O", 0.6801, 0.5648, 0.6072], ["O", 0.4672, 0.0154, 0.4879], ["O", 0.152, 0.621, 0.4543], ["Zr", 0.6366, 0.1902, 0.8645], ["O", 0.128, 0.6476, 0.7745], ["Zr", 0.4589, 0.7706, 0.8704], ["Si", 0.2271, 0.5357, 0.4847], ["Si", 0.4155, 0.1693, 0.6214], ["O", 0.6139, 0.1906, 0.5484], ["O", 0.6524, 0.357, 0.858], ["Si", 0.7242, 0.7052, 0.867], ["O", 0.3947, 0.4893, 0.9524], ["O", 0.0365, 0.5283, 0.5694], ["O", 0.5909, 0.8128, 0.5927], ["O", 0.4701, 0.6694, 0.9161], ["O", 0.0814, 0.2416, 0.5276], ["O", 0.6456, 0.1291, 0.9906], ["Si", 0.24, 0.1823, 0.6865], ["Zr", 0.0245, 0.3899, 0.7084], ["O", 0.3604, 0.076, 0.9435], ["O", 0.4637, 0.2657, 0.9627], ["O", 0.9769, 0.6745, 0.6293], ["O", 0.9434, 0.0915, 0.6328], ["Zr", 0.6448, 0.0375, 0.5171], ["O", 0.5031, 0.6709, 0.5329], ["Zr", 0.2361, 0.1612, 0.5417], ["O", 0.2699, 0.5209, 0.8409], ["O", 0.3318, 0.1267, 0.7166], ["Si", 0.2706, 0.6639, 0.622], ["O", 0.3016, 0.7652, 0.6527], ["O", 0.1154, 0.4545, 0.4934], ["Zr", 0.5691, 0.5403, 0.6508], ["O", 0.0143, 0.2588, 0.7518], ["O", 0.7039, 0.5994, 0.4569], ["Zr", 0.9664, 0.129, 0.5016], ["O", 0.4467, 0.433, 0.6359], ["O", 0.8348, 0.6527, 0.7694], ["Zr", 0.1988, 0.7042, 0.8271], ["Si", 0.3911, 0.5989, 0.5477], ["Si", 0.3793, 0.7405, 0.6923], ["O", 0.5962, 0.0474, 0.7228], ["O", 0.3255, 0.4685, 0.4601], ["Zr", 0.4854, 0.3295, 0.5333], ["Si", 0.4037, 0.2022, 0.9262], ["Si", 0.386, 0.9386, 0.9369], ["O", 0.9042, 0.2382, 0.9625], ["O", 0.3215, 0.2538, 0.501], ["O", 0.3057, 0.289, 0.9105], ["O", 0.5802, 0.2902, 0.754], ["O", 0.4886, 0.1762, 0.8893], ["O", 0.8082, 0.7601, 0.835], ["Zr", 0.9971, 0.095, 0.7166], ["O", 0.8765, 0.2719, 0.4913], ["O", 0.614, 0.4085, 0.5585], ["Si", 0.3641, 0.9311, 0.5055], ["O", 0.9683, 0.2505, 0.5904], ["O", 0.0679, 0.0794, 0.9807], ["O", 0.2627, 0.883, 0.9492], ["Si", 0.8897, 0.2227, 0.6306], ["O", 0.0496, 0.8706, 0.946], ["Si", 0.7948, 0.6128, 0.4926], ["Si", 0.8841, 0.5873, 0.9246], ["Si", 0.8813, 0.1896, 0.9181], ["O", 0.9304, 0.2872, 0.6704], ["Zr", 0.45, 0.0161, 0.6995], ["Zr", 0.6825, 0.1561, 0.7609], ["Zr", 0.1525, 0.7396, 0.9189], ["Si", 0.9583, 0.6692, 0.6771], ["O", 0.7094, 0.9098, 0.6535], ["O", 0.8448, 0.7326, 0.6919], ["O", 0.0764, 0.7098, 0.703], ["O", 0.8205, 0.0839, 0.7224], ["O", 0.9621, 0.832, 0.7884], ["O", 0.0867, 0.0332, 0.76], ["Si", 0.0279, 0.1154, 0.5936], ["O", 0.6038, 0.486, 0.9232], ["Zr", 0.3241, 0.4232, 0.6753]]}, "structure_after_r2scan": {"lattice_angstrom": [[11.771, 0.0, 0.0], [0.0, 11.771, 0.0], [0.0, 0.0, 33.437]], "sites_fractional": [["Al", 0.0371, 0.0066, 0.4356], ["In", 0.2279, 0.2593, 0.4469], ["Al", 0.0199, 0.53, 0.4507], ["In", 0.258, 0.7506, 0.4293], ["Al", 0.5141, 0.0497, 0.4402], ["In", 0.7498, 0.2499, 0.4425], ["Al", 0.464, 0.4583, 0.4428], ["In", 0.7405, 0.7498, 0.4288], ["As", 0.1001, 0.381, 0.399], ["As", 0.3804, 0.1516, 0.3984], ["As", 0.124, 0.8776, 0.3899], ["As", 0.4035, 0.6199, 0.3954], ["As", 0.6191, 0.3785, 0.3966], ["As", 0.8896, 0.1231, 0.3977], ["As", 0.5999, 0.889, 0.3976], ["As", 0.9018, 0.6339, 0.3953], ["Al", 0.9988, 0.251, 0.353], ["In", 0.2625, 0.0131, 0.3515], ["Al", 0.0032, 0.7531, 0.3493], ["In", 0.2488, 0.4985, 0.3545], ["Al", 0.5064, 0.2559, 0.3516], ["In", 0.751, 0.0021, 0.3532], ["Al", 0.5023, 0.7522, 0.3513], ["In", 0.7576, 0.506, 0.3536], ["As", 0.1142, 0.125, 0.308], ["As", 0.3858, 0.375, 0.308], ["As", 0.1142, 0.625, 0.308], ["As", 0.3858, 0.875, 0.308], ["As", 0.6142, 0.125, 0.308], ["As", 0.8858, 0.375, 0.308], ["As", 0.6142, 0.625, 0.308], ["As", 0.8858, 0.875, 0.308], ["Al", 0.0, 0.0, 0.264], ["In", 0.25, 0.25, 0.264], ["Al", 0.0, 0.5, 0.264], ["In", 0.25, 0.75, 0.264], ["Al", 0.5, 0.0, 0.264], ["In", 0.75, 0.25, 0.264], ["Al", 0.5, 0.5, 0.264], ["In", 0.75, 0.75, 0.264], ["As", 0.1142, 0.375, 0.22], ["As", 0.3858, 0.125, 0.22], ["As", 0.1142, 0.875, 0.22], ["As", 0.3858, 0.625, 0.22], ["As", 0.6142, 0.375, 0.22], ["As", 0.8858, 0.125, 0.22], ["As", 0.6142, 0.875, 0.22], ["As", 0.8858, 0.625, 0.22], ["Al", 0.0, 0.25, 0.176], ["In", 0.25, 0.0, 0.176], ["Al", 0.0, 0.75, 0.176], ["In", 0.25, 0.5, 0.176], ["Al", 0.5, 0.25, 0.176], ["In", 0.75, 0.0, 0.176], ["Al", 0.5, 0.75, 0.176], ["In", 0.75, 0.5, 0.176], ["As", 0.1142, 0.125, 0.132], ["As", 0.3858, 0.375, 0.132], ["As", 0.1142, 0.625, 0.132], ["As", 0.3858, 0.875, 0.132], ["As", 0.6142, 0.125, 0.132], ["As", 0.8858, 0.375, 0.132], ["As", 0.6142, 0.625, 0.132], ["As", 0.8858, 0.875, 0.132], ["Al", 0.0046, 0.9935, 0.0899], ["In", 0.2497, 0.2497, 0.0852], ["Al", 0.999, 0.4995, 0.0839], ["In", 0.2444, 0.7535, 0.0892], ["Al", 0.4963, 0.9974, 0.088], ["In", 0.7421, 0.2608, 0.0891], ["Al", 0.4937, 0.5046, 0.0868], ["In", 0.7555, 0.7444, 0.0903], ["As", 0.1094, 0.3646, 0.0341], ["As", 0.3808, 0.1129, 0.0419], ["As", 0.0946, 0.8542, 0.0438], ["As", 0.3782, 0.6388, 0.043], ["As", 0.6019, 0.3737, 0.0424], ["As", 0.8881, 0.1271, 0.0542], ["As", 0.6128, 0.8617, 0.0485], ["As", 0.8835, 0.6353, 0.0403], ["Al", 0.9946, 0.2002, 0.9987], ["In", 0.2288, 0.9833, 0.0031], ["Al", 0.9581, 0.7729, 0.9852], ["In", 0.2524, 0.508, 0.9973], ["Al", 0.5376, 0.2049, 0.0008], ["In", 0.7468, 0.0031, 0.0151], ["Al", 0.5063, 0.7582, 0.9976], ["In", 0.7256, 0.5183, 0.0034], ["O", 0.5163, 0.3627, 0.4773], ["O", 0.3964, 0.8567, 0.7147], ["O", 0.906, 0.5281, 0.4878], ["O", 0.6158, 0.7632, 0.8946], ["O", 0.2898, 0.6572, 0.7197], ["O", 0.4183, 0.8742, 0.5462], ["O", 0.4314, 0.6706, 0.8213], ["Si", 0.6406, 0.1594, 0.5978], ["O", 0.9722, 0.3762, 0.8225], ["O", 0.1333, 0.398, 0.8796], ["O", 0.9328, 0.5244, 0.6857], ["Si", 0.5384, 0.4317, 0.7517], ["O", 0.239, 0.5442, 0.6474], ["O", 0.321, 0.2444, 0.6512], ["O", 0.1523, 0.6989, 0.5972], ["O", 0.9676, 0.9203, 0.7144], ["O", 0.8026, 0.0389, 0.5145], ["O", 0.8863, 0.4261, 0.7525], ["Si", 0.6929, 0.8914, 0.6053], ["O", 0.1268, 0.5094, 0.7316], ["O", 0.8256, 0.6777, 0.896], ["Si", 0.534, 0.797, 0.5476], ["O", 0.1559, 0.1246, 0.5977], ["O", 0.2016, 0.5709, 0.9376], ["O", 0.3996, 0.0424, 0.6417], ["O", 0.4224, 0.9137, 0.8903], ["O", 0.6405, 0.5192, 0.7612], ["Si", 0.8047, 0.786, 0.7908], ["O", 0.5647, 0.6256, 0.9791], ["O", 0.6963, 0.4972, 0.6863], ["Zr", 0.0593, 0.8883, 0.7738], ["O", 0.9608, 0.2573, 0.8861], ["O", 0.8321, 0.7508, 0.4883], ["O", 0.4677, 0.4526, 0.7098], ["O", 0.7517, 0.2089, 0.6201], ["O", 0.3735, 0.1953, 0.5757], ["O", 0.9898, 0.0362, 0.5557], ["O", 0.4669, 0.87, 0.9668], ["O", 0.7443, 0.6001, 0.5375], ["Si", 0.1525, 0.6423, 0.7262], ["Si", 0.9128, 0.3198, 0.7837], ["Zr", 0.7852, 0.5567, 0.7322], ["Zr", 0.9694, 0.3977, 0.5354], ["O", 0.4868, 0.6727, 0.6786], ["O", 0.6229, 0.8651, 0.5186], ["O", 0.6583, 0.5734, 0.8569], ["O", 0.8046, 0.5118, 0.9507], ["Si", 0.4026, 0.5356, 0.8218], ["O", 0.9802, 0.6576, 0.9499], ["Si", 0.4935, 0.5493, 0.946], ["Zr", 0.799, 0.9002, 0.7048], ["Si", 0.5951, 0.4631, 0.8746], ["O", 0.7324, 0.8502, 0.7555], ["O", 0.3326, 0.8446, 0.472], ["Si", 0.7128, 0.4925, 0.5662], ["Si", 0.0282, 0.6565, 0.5835], ["O", 0.1919, 0.3243, 0.6985], ["O", 0.763, 0.1587, 0.8985], ["O", 0.2559, 0.0079, 0.521], ["O", 0.8801, 0.912, 0.9809], ["O", 0.364, 0.6427, 0.5916], ["O", 0.1726, 0.8656, 0.8165], ["O", 0.8033, 0.8698, 0.5784], ["O", 0.6476, 0.0209, 0.5899], ["O", 0.6285, 0.1011, 0.8083], ["O", 0.0981, 0.1258, 0.4603], ["O", 0.4574, 0.469, 0.8615], ["Si", 0.9836, 0.978, 0.9551], ["O", 0.9737, 0.9551, 0.4793], ["O", 0.3912, 0.4602, 0.5469], ["O", 0.9403, 0.4877, 0.8918], ["O", 0.6359, 0.1149, 0.4615], ["O", 0.8067, 0.2389, 0.79], ["Zr", 0.8969, 0.8704, 0.5286], ["Si", 0.0004, 0.3806, 0.8703], ["O", 0.4371, 0.4584, 0.7846], ["Zr", 0.2809, 0.4494, 0.8973], ["O", 0.2759, 0.6165, 0.5168], ["O", 0.0702, 0.6941, 0.8704], ["O", 0.1255, 0.1191, 0.6819], ["O", 0.8278, 0.4152, 0.5653], ["O", 0.5384, 0.2029, 0.626], ["O", 0.9905, 0.7469, 0.5496], ["O", 0.2755, 0.7443, 0.8793], ["O", 0.9425, 0.0466, 0.9165], ["O", 0.6726, 0.5511, 0.607], ["O", 0.4635, 0.0175, 0.4889], ["O", 0.1467, 0.6208, 0.4538], ["Zr", 0.6405, 0.1831, 0.8597], ["O", 0.1211, 0.7105, 0.767], ["Zr", 0.4569, 0.7567, 0.8746], ["Si", 0.2207, 0.5333, 0.4833], ["Si", 0.405, 0.1668, 0.6218], ["O", 0.6079, 0.1875, 0.5509], ["O", 0.6475, 0.3504, 0.8565], ["Si", 0.7122, 0.6966, 0.8702], ["O", 0.3886, 0.4671, 0.9584], ["O", 0.0327, 0.527, 0.5668], ["O", 0.5898, 0.8051, 0.5924], ["O", 0.4313, 0.6368, 0.9159], ["O", 0.0719, 0.2432, 0.5292], ["O", 0.6484, 0.1203, 0.9905], ["Si", 0.2348, 0.1946, 0.6889], ["Zr", 0.0213, 0.3919, 0.71], ["O", 0.36, 0.0724, 0.9406], ["O", 0.4731, 0.2553, 0.9595], ["O", 0.9488, 0.6668, 0.6235], ["O", 0.9387, 0.0808, 0.6344], ["Zr", 0.6394, 0.0366, 0.5177], ["O", 0.4968, 0.669, 0.5333], ["Zr", 0.2271, 0.159, 0.5422], ["O", 0.2701, 0.5316, 0.8363], ["O", 0.3244, 0.1338, 0.7184], ["Si", 0.2603, 0.6619, 0.6225], ["O", 0.2976, 0.7636, 0.6522], ["O", 0.1095, 0.4514, 0.4914], ["Zr", 0.5708, 0.5404, 0.6535], ["O", 0.0047, 0.2606, 0.752], ["O", 0.698, 0.5992, 0.4592], ["Zr", 0.9596, 0.1303, 0.5019], ["O", 0.4492, 0.434, 0.6331], ["O", 0.8409, 0.6632, 0.7746], ["Zr", 0.1854, 0.7049, 0.8294], ["Si", 0.3844, 0.5958, 0.5471], ["Si", 0.3731, 0.7381, 0.692], ["O", 0.5791, 0.0587, 0.7192], ["O", 0.3186, 0.4642, 0.4593], ["Zr", 0.4798, 0.3258, 0.5321], ["Si", 0.4105, 0.1956, 0.923], ["Si", 0.3817, 0.9347, 0.9355], ["O", 0.9023, 0.2284, 0.9602], ["O", 0.3127, 0.2532, 0.5026], ["O", 0.3174, 0.2875, 0.9069], ["O", 0.5842, 0.3016, 0.7521], ["O", 0.4961, 0.1636, 0.8868], ["O", 0.7303, 0.7732, 0.8309], ["Zr", 0.9887, 0.0968, 0.7179], ["O", 0.8712, 0.274, 0.4914], ["O", 0.6129, 0.4119, 0.5505], ["Si", 0.3617, 0.9312, 0.5064], ["O", 0.9609, 0.2438, 0.5936], ["O", 0.0634, 0.0688, 0.9812], ["O", 0.2585, 0.8795, 0.9486], ["Si", 0.8835, 0.213, 0.6335], ["O", 0.0472, 0.8573, 0.9477], ["Si", 0.7931, 0.6147, 0.4933], ["Si", 0.8888, 0.5804, 0.9227], ["Si", 0.8888, 0.1769, 0.9156], ["O", 0.9235, 0.2732, 0.6742], ["Zr", 0.4331, 0.0146, 0.7001], ["Zr", 0.6761, 0.1585, 0.7566], ["Zr", 0.1515, 0.7296, 0.9204], ["Si", 0.9507, 0.6567, 0.6715], ["O", 0.7113, 0.8987, 0.6527], ["O", 0.8438, 0.7195, 0.6932], ["O", 0.074, 0.6952, 0.6903], ["O", 0.8112, 0.077, 0.7212], ["O", 0.9159, 0.8629, 0.8008], ["O", 0.0739, 0.0504, 0.7647], ["Si", 0.0221, 0.1114, 0.595], ["O", 0.5862, 0.4704, 0.923], ["Zr", 0.3336, 0.4262, 0.6731]]}, "definitions": "The barrier for holes is the channel's valence edge less the insulator's, and that for electrons is the insulator's conduction edge less the channel's. By our own rule, the glass's valence edge passes over one filled level for every 20 anions, which in oxides usually puts it 0.2 to 0.7 eV under the highest, and with nitrogen can put it further. Its conduction edge passes over up to as many empty levels that are spread over fewer than ten atoms.", "run_times": ["r²SCAN and HSE06 on the channel's crystal in our DFT code (8 atoms): 322 s on 16 vCPUs (Intel Xeon).", "melt, quench and vibrations of the glass with PET-MAD, 6 runs (105 atoms): 914 to 1,838 s each on 4 vCPUs (AMD EPYC, Intel Xeon).", "r²SCAN relaxation of the glass in our DFT code, 6 runs (105 atoms): 167 to 313 s each on 16 vCPUs (AMD EPYC).", "levels of the glass in our DFT code, once with HSE06 and twice with dielectric-dependent PBE0, 6 runs (105 atoms): 193 to 270 s each on 16 vCPUs (AMD EPYC).", "melt and quench of the insulator on the channel with PET-MAD, 10 runs (250 atoms): 1,016 to 1,370 s each on 16 vCPUs (AMD EPYC).", "r²SCAN relaxation of the stack in our DFT code, 10 runs (250 atoms): 243 to 719 s each on 16 vCPUs (AMD EPYC, Intel Xeon)."]}